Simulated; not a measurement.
{"formula": "BaGeSe2", "space_group": "C2/c", "property": "spin–orbit splittings at the band edges", "method": {"name": "r²SCAN with spin–orbit coupling", "program": "our DFT code", "known_error": "In our tests on 11 semiconductors with no atom heavier than tellurium, r²SCAN's split-off energies were typically 5% under the measured ones (in Carrier and Wei, arXiv:cond-mat/0403409), while its gaps are usually too narrow, and its spin splittings have had only one test against measurement (Sakano et al., arXiv:1205.3005)."}, "notes": ["The bands, and so the gap, were made self-consistent with spin–orbit coupling, with no atom moved.", "The crystal has an inversion, which with time reversal keeps every level twofold, so no band's spins are split.", "Coordinates of k are in the reciprocal axes of the conventional cell.", "The remaining notes are on the crystal's structure and ground state.", "The gap in r²SCAN+rVV10 is typically 20 to 30% too narrow, by our tests."], "values": {"r²SCAN_gap_without_the_coupling_eV": 1.82, "r²SCAN_gap_with_the_coupling_eV": 1.81, "valence_top_at": "near k = (0.13, 1, −0.12)", "conduction_bottom_at": "near k = (0.95, 0, −0.6)", "valence_spin_splitting_meV": 0, "valence_spin_splitting_coefficient_α_eV_Å": 0, "conduction_spin_splitting_meV": 0, "conduction_spin_splitting_coefficient_α_eV_Å": 0}, "structure": {"cell": {"a": 8.681, "b": 9.564, "c": 7.184, "beta": 121.39}, "sites": [["Ba", "4e", 0, 0.142, 0.25], ["Ge", "4e", 0, 0.5774, 0.25], ["Se", "8f", 0.2165, 0.4103, 0.2301]], "relaxed_in": "r²SCAN+rVV10", "starting_structure": "a calculated one from the Alexandria database"}, "ground_state": {"method": "r²SCAN+rVV10", "program": "our DFT code", "energy_above_hull_meV_per_atom": 154, "magnetic_order": "none"}, "repeats": [{"of": "a study of the band edges with spin–orbit coupling", "report": ["VASP calculated the crystal again in r²SCAN with spin–orbit coupling, self-consistently and with no atom moved. VASP's levels were taken at the k-points of our DFT code's edges. The bands without the coupling are our DFT code's.", "Band gap with the coupling: 1.80 eV, indirect, from a point near k = (0.13, 1, −0.12) to a point near k = (0.95, 0, −0.6). At the valence edge's k-point the direct gap is only 88 meV wider. Here k is in the reciprocal axes of the conventional cell.", "Without the coupling, neither edge is a threefold level that lies clear of the other bands, so no split-off energy is given.", "The crystal has an inversion, which with time reversal keeps every level twofold, so no band's spins are split."]}], "notes_on_the_results": {"notes": ["Without the coupling, neither edge is a threefold level that lies clear of the other bands, so no split-off energy is given."]}, "run_times": {"this_property": ["Our DFT code, r²SCAN single point, 2 runs (8 atoms): 7 s (36 k-points) and 17 s (175 k-points) on 4 vCPUs (AMD EPYC).", "Our DFT code, r²SCAN single point with band energies (8 atoms, 36 k-points, bands at 108 k-points): 11 s on 16 vCPUs (AMD EPYC).", "Our DFT code, r²SCAN single point with band energies, 3 runs (8 atoms, 36 k-points): from 7 s (bands at 10 k-points) to 11 s (bands at 41 k-points) on 4 vCPUs (AMD EPYC), summing to 27 s.", "Our DFT code, r²SCAN+SOC single point with band energies (8 atoms, 36 k-points, with a search for the band edges over many further k-points): 15 s on 16 vCPUs (AMD EPYC).", "Together these used 10 vCPU-minutes."]}}